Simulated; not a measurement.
{"formula": "BaZrWO6", "space_group": "P-31c", "property": "barrier to an ion's migration", "of": {"ion": "Ba", "charge": 2, "mechanism": "vacancy", "path": "the easiest"}, "method": {"name": "HSE06 in a supercell, on paths from nudged elastic bands in the learned potential PET-MAD", "program": "The DFT code, with UPET 0.3.1 and ASE 3.30 for the paths", "known_error": "In our tests on 21 barriers of charged defects in insulators, nearly all of them vacancies, HSE06 missed the measured one by 0.16 eV on average and was too low in 17, where r²SCAN missed by 0.13 eV."}, "notes": ["The barrier is the least energy, above the lowest form of one isolated vacancy, at which the hops that were found join into an endless path. The energy to make the vacancy, its binding to other defects, and zero-point motion are left out.", "The supercell has 54 atoms and repeats every 9.4 Å, with the crystal's lattice held. The vacancy is made by removing Ba²⁺, against a uniform background charge, so no polaron goes with it. The lattice is r²SCAN's, and HSE06's own could give another barrier. The potential has no notion of charge, so its own energies may be those of another charge.", "The potential's own figures and the size corrections come from structures that the learned potential PET-MAD relaxed and DFT didn't. The potential was trained on r²SCAN, and has no notion of charge.", "Each energy has its own size correction, for the strain between the defect and its periodic copies, which the potential finds in a cell of 324 atoms. By a sum over point charges, the charge's interaction with its copies makes the barrier too high by about 2.5 eV divided by the static permittivity, which wasn't calculated.", "HSE06 samples the supercell's whole zone with one special k-point.", "Fixed settings of the search for hops, unless a run says otherwise: BFGS relaxes the defect's forms to 0.015 eV/Å or for 150 steps, whichever comes first. Each hop is first relaxed halfway along, in up to 5 of the roomiest ways past the atoms in between. Only hops that may bear on a barrier, and a few more, get a band, by one of those ways. Another way gets one only if its middle lies below that band's top, so a lower way can be missed. A band starts with 5 to 9 images between its ends, and has springs of 1 eV/Å² and the improved tangent. FIRE moves it to 0.3 eV/Å or for 25 steps, and then, with its top image climbing and looser limits for the others, to 0.04 eV/Å or for 80 steps. A band that passes a resting place is split there. A top image that hasn't settled is then moved on its own, by BFGS. A hop is given up if its ends relax to other places, if over 0.12 eV/Å is left on its top image, or if an atom jumps over 2.2 Å between images. In a larger cell BFGS relaxes each form and saddle to 0.01 eV/Å or for 110 steps, with a saddle kept from moving along its unstable mode, or along its band if none is found. It counts as lost there if its fastest atom's distance to one of its 4 nearest neighbours changes by over 0.3 Å. Any band still running 120 minutes into the search is stopped, and so is any relaxation at 180 minutes.", "Fixed settings of the denser bands in PET-MAD: up to 12 hops that still have no saddle, and may decide the easiest path or the barrier that was asked for, get such bands from two starts, and keep the lower. Those have 7 to 35 images between their ends, whatever number the run has set, and springs of 5 eV/Å². FIRE moves them whole for up to 250 steps, and only then do their top images climb, by BFGS. They are given up 220 minutes into the search, and in this potential the search's other two limits on time are 180 minutes longer than usual.", "Fixed settings of DFT's correction of a hop: it takes up to 10 quasi-Newton steps, which start from the potential's force constants and move no atom over 0.2 Å. They end once the next is predicted to change the energy by under 0.02 eV, or 0.06 after the last that is allowed, and that change is added. A saddle whose first forces reach 0.15 eV/Å (rms) is also tested by a step off it, if any step is left. HSE06 takes its own such steps after the semilocal functional's, from that one's geometry and force constants wherever it has settled the cell.", "The values leave out spin–orbit coupling.", "The remaining notes are on the crystal's structure and ground state.", "In a wide-gap oxide of Ti, V, Nb, Ta, Mo or W, the gap in r²SCAN is typically 0 to 15% below the measured edge of absorption, by our tests."], "caution": "Some of these results are doubtful; see the notes after them.", "structure": {"cell": {"a": 5.416, "c": 11.268}, "sites": [["Ba", "2b", 0, 0, 0], ["Zr", "2c", "1/3", "2/3", 0.25], ["W", "2d", "2/3", "1/3", 0.25], ["O", "12i", 0.0226, 0.4018, 0.6517]], "relaxed_in": "r²SCAN", "starting_structure": "a calculated one from the Alexandria database"}, "values": {"barrier_eV": 1.93, "path_crosses_the_crystal": "in the ab plane", "hops_calculated_in_DFT": [{"between": "two Ba sites", "length_Å": 5.42, "direction": "along a", "saddle_above_the_lowest_form_eV": 1.93}], "neighbours_of_the_moving_ion": {"at_the_limiting_saddle": "4 O at 2.42 to 2.76 Å, 3 more O at 3.01 to 3.37 Å and 2 W at 3.41 to 3.88 Å", "nearest_other_atom_there": "Zr at 3.47 Å", "nearest_O_there_had_they_not_moved": "1.87 to 2.80 Å", "nearest_O_when_it_is_on_its_lattice_site": "6 at 2.72 Å"}, "size_correction_in_the_barrier_eV": -0.02, "by_the_learned_potential_alone": {"barrier_eV": 1.96, "energies_along_the_limiting_hop_without_size_correction_eV": [0.0, 0.28, 0.91, 1.55, 1.9, 1.98, 1.79, 1.29, 0.66, 0.19, 0.0], "limiting_hop_bows_by_Å": 0.7}}, "ground_state": {"method": "r²SCAN", "program": "dft", "energy_above_hull_meV_per_atom": 91, "magnetic_order": "none"}, "notes_on_the_results": {"notes": ["For comparison, r²SCAN by the DFT code puts the limiting saddle 1.92 eV above the same form of the vacancy, with the same correction for the cell's size, where HSE06 has 1.93.", "On the vacancy as r²SCAN had relaxed it, HSE06 found forces of 0.27 eV/Å (rms), and took 1 step, which moved atoms by up to 0.04 Å. On the saddle as r²SCAN had relaxed it, HSE06 found forces of 0.28 eV/Å (rms), and took 1 step, which moved atoms by up to 0.09 Å.", "In the supercell the potential has 1.98 eV for the saddle that limits its own easiest path, and on the same structures, with no atom moved, a second potential, PET-OMat, has 2.40 eV.", "The search follows a limited number of forms and hops, and can miss a lower path. Of 2 candidate hops, 1 was followed to a saddle."]}, "run_times": {"this_property": ["HSE06 single point, 6 runs: from 15 s to 63 s (both of those: 53 atoms, 1 k-point, charged cell) on 16 vCPUs, summing to 3.0 min.", "r²SCAN single point, 6 runs: from 6 s (18 atoms, 12 k-points) to 27 s (53 atoms, 1 k-point, charged cell) on 4 vCPUs (Intel Xeon), summing to 2.2 min.", "The learned potential PET-MAD, relaxations and nudged elastic bands for a vacancy's hops, then single points of the smaller cell in PET-OMat (53 atoms, at least 1 path, minima and saddles relaxed again with 323 atoms): 2.4 min on 16 vCPUs (Intel Xeon).", "The learned potential PET-MAD, finite-difference Hessian to precondition DFT's steps, 2 runs (53 atoms): 32 to 34 s each on 4 vCPUs (Intel Xeon).", "Together these used 99 vCPU-minutes."]}}